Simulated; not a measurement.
{"fragment": "N2H4", "formula": "H4N2", "covered_by": "NH*, 4 in the cell, or 4.0 a nm²", "face": "Rh(111)", "about": "Part of a network of reactions for the thermal atomic layer deposition of Rh on itself. The slab was cut from the crystal at rev-vdW-DF2's lattice (a = 3.811 Å), and is 6.6 Å thick, with its lowest 50% of atoms held. In rev-vdW-DF2's tests of this slab with Cl, CO and an adatom, a finer k-mesh than the energies' moved an energy of adsorption by up to 0.01 eV (0.6%), a wider cell (where the site was the same) by 0.04 eV (2.1%), and more held layers by 0.06 eV (3.0%), where the percentages are of those energies' mean size. The clean slab has no moment in rev-vdW-DF2, but r²SCAN+rVV10 has a magnetic state that is 3 meV an atom lower, which isn't used.", "method": "Plane-wave PAW DFT in our DFT code. rev-vdW-DF2 made the structures and vibrations, from starts that learned potentials proposed, and r²SCAN+rVV10, optB88-vdW and RPBE are single points on those structures. optB88-vdW is close kin to rev-vdW-DF2, so their agreement shows little. RPBE has no dispersion, so it binds large fragments too weakly, to the slab and to each other. A star marks what is adsorbed. Energies are electronic, with no zero-point energy unless they say so. PET-MAD ran with D3 dispersion. The slab is Rh64, with its lowest 32 atoms held, in a cell of 1.01 nm² by 22.5 Å, with a dipole correction. Its k-mesh is 2×2 shifted for structures and 3×3 shifted for energies, which are extrapolated from a Gaussian smearing of 0.2 eV. Each energy had a search for lower electronic states. rev-vdW-DF2's also tested for a magnet, and the other methods have spin only where it found one. In a bond or a structure the slab's atoms are marked (s) and the layer's (l), and z is from the slab's highest atom under the layer alone. Atoms count as bonded within 1.22 times the sum of their covalent radii plus 0.1 Å, and hollows of different stacking aren't told apart. Wavenumbers are with the slab held still, so by the reduced mass the stretch of a bond to one of its atoms is too low, by up to about half where that atom is much the lighter. The layer is held still too, so the stretch of a heavy atom's bond to one of its light atoms can be several times too low. The layer's copies are spectators, and whatever the equation names is added to them. Every structure has that same count, which stay whole on the slab but are arranged anew, and its energy is taken against the layer alone, as its own search arranged it, which needn't be the lowest way. What is added can squeeze the spectators into the rest of a small cell, which can cost more than on a wide face at this coverage. Only a metal atom that is added, bare or in a complex, may bond to spectators, and not if one of its ligands is their like. Any other bond to one counts as another species, and so as another step. Whether such a layer would form, or last at a process's temperature, isn't tested here.", "the_layer_alone_in_rev-vdW-DF2": {"copies_by_their_bonds": {"N to 3 Rh": 4}}, "known_errors": ["Against 9 binding energies of H, O and small molecules on Ru, Rh and Ir, derived from measurements, the mean absolute error was 0.33 eV (29% of the mean size) in rev-vdW-DF2, 0.49 (43%) in r²SCAN+rVV10, 0.33 (29%) in optB88-vdW and 0.29 (25%) in RPBE. In rev-vdW-DF2, all of them were too strong. RPBE's error is mostly that of NH₃ and two alkanes, which it binds too weakly or not at all. In rev-vdW-DF2, 7 differences between them of over 0.2 eV (0.61 on average) were 25% off, and 100% had the right sign. So rev-vdW-DF2 missed our pass mark (0.2 eV and 25%, with differences under 50% off and 85% right in sign). Trends between faces are barely tested. No measured case had a halogen, a precursor or a large ligand, or was on Mo or a compound.", "That check is of clean faces. Among spectators only two values were checked, water's binding among O on Ru and CO's barrier to burning among O on Rh (with 0.44 of a layer, against the measured 0.5), and the mean absolute error was 0.18 eV (20% of the mean size) in rev-vdW-DF2, 0.33 (37%) in r²SCAN+rVV10, 0.18 (21%) in optB88-vdW and 0.27 (30%) in RPBE. These are too few for a pass.", "A lower arrangement may exist. A fragment that is no step's reactant has seldom had such a start.", "Of 161 random states and tops on covered faces, a search twice as long from another seed found one lower by over 0.1 eV for 29 (18%), by 1.12 eV at most, and only a higher one for 25. It found one for 1 of the 2 that had none.", "In 14 random cases with no spin in the narrower cells, VASP's r²SCAN+rVV10 gave the saddles' heights over their two ends within 0.008 eV of this program's on average (1.0% of their mean size), and 0.04 eV at worst."], "search": "The learned potential PET-MAD relaxed 56 starts, and then 32 changes to the lowest. Another learned potential relaxed the lowest again. DFT relaxed 5 of the proposed structures.", "reaction": "N2H4(g) → N2H4*", "its_energy_eV": {"covered": {"rev-vdW-DF2": -1.21, "r²SCAN+rVV10": -1.4, "optB88-vdW": -1.22, "RPBE": -0.41, "range": "0.99 eV, 93% of their mean size (0.19 eV without RPBE)", "signs": "agree"}, "clean": {"rev-vdW-DF2": -1.56, "r²SCAN+rVV10": -1.76, "optB88-vdW": -1.52, "RPBE": -0.6}}, "rise_from_the_clean_face_eV": {"rev-vdW-DF2": 0.35, "r²SCAN+rVV10": 0.36, "optB88-vdW": 0.3, "RPBE": 0.19, "range": "0.17 eV, 57% of their mean size (0.06 eV without RPBE)", "signs": "agree"}, "in_rev-vdW-DF2": {"bonded": "N to 1 Rh", "bonded_on_the_clean_face": "N to 1 Rh (×2)", "bonds_to_the_slab_Å": {"N1–Rh(s)": [2.12]}, "own_bonds_Å": {"N1–H2": 1.03, "N1–H3": 1.03, "N1–N4": 1.46, "N4–H5": 1.03, "N4–H6": 1.03}, "bader_charge_e": 0.18, "bader_charges_e": {"N1": -0.65, "H2": 0.39, "H3": 0.39, "N4": -0.65, "H5": 0.35, "H6": 0.36}, "work_function_eV": {"the_layer_alone": 4.18, "with_it": 3.88}, "wavenumbers_cm-1": "72 81 129 225 279 400 556 895 1057 1087 1173 1415 1555 1605 3211 3291 3310 3381", "to_the_nearest_spectators_Å": ["H3–N(l) 2.77", "H5–N(l) 3.00", "H2–N(l) 3.40"], "structure_Å": "N1 0.00 0.00 2.11; H2 0.60 -0.78 2.41; H3 -0.96 -0.22 2.40; N4 0.42 1.18 2.85; H5 1.39 1.36 2.52; H6 -0.11 1.96 2.42; Rh(s) 0.02 -0.01 0.00; N(l) -2.71 1.56 1.21; N(l) 4.01 0.80 1.18; N(l) 1.31 -3.87 1.18"}, "run_times": ["a search for a fragment's layers with the learned potential PET-MAD (104 atoms): 1,187 s on 16 vCPUs (AMD EPYC).", "anneals by molecular dynamics, and relaxations with a learned potential, and not DFT (72 atoms): 93 s on one shared H100.", "relaxations with a learned potential, and not DFT, 2 runs (72 to 78 atoms): 1 s each on one shared H100.", "rev-vdW-DF2 relaxation of a slab in our DFT code, 9 runs (72 to 78 atoms): 35 to 188 s each on 16 vCPUs (AMD EPYC, Intel Xeon).", "rev-vdW-DF2 single point on a slab in our DFT code, with a search for lower electronic states, 3 runs (72 to 78 atoms): 18 to 295 s each on 16 vCPUs (AMD EPYC).", "a search for a fragment's poses with the learned potential PET-MAD (70 atoms): 148 s on 16 vCPUs (AMD EPYC).", "a search for a fragment's poses among spectators with the learned potential PET-MAD (78 atoms): 195 s on 16 vCPUs (AMD EPYC).", "r²SCAN+rVV10 single point on a slab in our DFT code, with a search for lower electronic states, 2 runs (72 to 78 atoms): 89 to 284 s each on 16 vCPUs (AMD EPYC, Intel Xeon).", "optB88-vdW single point on a slab in our DFT code, with a search for lower electronic states, 2 runs (72 to 78 atoms): 37 to 126 s each on 16 vCPUs (AMD EPYC, Intel Xeon).", "RPBE single point on a slab in our DFT code, with a search for lower electronic states, 2 runs (72 to 78 atoms): 25 to 57 s each on 16 vCPUs (AMD EPYC).", "rev-vdW-DF2 force constants of an adsorbate by finite differences in our DFT code (78 atoms): 446 s on 16 vCPUs (AMD EPYC)."]}